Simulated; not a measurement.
{"formula": "TaS3", "space_group": "C2/m", "property": "phonon spectrum", "method": {"name": "harmonic phonons by finite displacements in r²SCAN+rVV10", "program": "The DFT code for the forces and phonopy 4.13 for the interpolation, with our own scripts for the force constants and sums", "known_error": "In our tests on crystals that r²SCAN makes metals without moments, the entropy at 298 K was typically 2% from the measured one and at worst 13% too low (13 crystals), the highest optical frequency at Γ, without any longitudinal shift, typically 4% and at worst 14% (14), and the zone's boundary wasn't tested."}, "notes": ["The force constants are from frozen waves at 6 distinct wavevectors, on a superlattice that is at least 6 Å across. The softest waves were calculated again with more k-points.", "The electrons are smeared by 0.15 eV, which weakens any anomaly that comes from the Fermi surface.", "The sums over the modes are given whether or not the crystal survives to each temperature, and leave out anharmonicity, thermal expansion and the electrons' part.", "The k-points can move a metal's low modes far: in our tests a denser mesh raised one by half in one metal, and made a large imaginary one real in another.", "An instability that the Fermi surface causes between the calculated wavevectors could be missed, as could a weak one to a uniform strain.", "The Debye temperature is that of a Debye spectrum with the same mean frequency, and can lie far from the usual one, which rests on the sound waves.", "The dispersion's lines are in the reciprocal axes of the conventional cell, and run from Γ up to the wave that doubles the primitive cell. A point with * is interpolated, which is least sure for the lowest branches, and can make a real mode imaginary. On a superlattice under 10 Å across, a low mode with * can be off by half or more, as one was in our test of HfVGe.", "Wavevectors q are in the reciprocal axes of the conventional cell.", "The values leave out spin–orbit coupling."], "caution": "Some of these results are doubtful; see the notes after them.", "structure": {"cell": {"a": 20.056, "b": 3.348, "c": 15.172, "beta": 112.26}, "sites": [["Ta", "4i", 0.151, 0, 0.4506], ["Ta", "4i", 0.1512, 0, 0.951], ["Ta", "4i", 0.3276, 0, 0.7883], ["S", "4i", 0.1033, 0, 0.269], ["S", "4i", 0.1029, 0, 0.0849], ["S", "4i", 0.2741, 0, 0.592], ["S", "4i", 0.2689, 0, 0.2599], ["S", "4i", 0.2738, 0, 0.9316], ["S", "4i", 0.3804, 0, 0.1832], ["S", "4i", 0.3795, 0, 0.446], ["S", "4i", 0.4493, 0, 0.1091], ["S", "4i", 0.45, 0, 0.5889]], "relaxed_in": "r²SCAN+rVV10", "starting_structure": "a measured one from the Crystallography Open Database"}, "values": {"has_imaginary_modes": false, "highest_frequency_cm-1": 501, "optical_frequencies_at_gamma_cm-1": [48, 48, 51, 56, 58, 79, 80, 83, 87, 102, 102, 108, 123, 124, 143, 144, 148, 149, 163, 212, 213, 214, 215, 224, 226, 231, 232, 235, 235, 243, 250, 255, 256, 259, 261, 264, 268, 268, 272, 272, 277, 278, 283, 292, 296, 300, 302, 307, 311, 319, 323, 330, 332, 333, 336, 338, 350, 353, 369, 372, 376, 379, 387, 401, 404, 483, 487, 500, 501], "frequencies_at_zone_boundary_cm-1": {"q = (1, 0, 0)": [13, 19, 35, 46, 49, 52, 53, 56, 80, 81, 82, 88, 100, 101, 105, 122, 122, 140, 141, 145, 156, 164, 212, 214, 214, 215, 227, 228, 229, 230, 234, 236, 246, 246, 253, 255, 260, 261, 264, 268, 269, 274, 276, 277, 279, 283, 288, 296, 300, 302, 307, 313, 323, 325, 328, 332, 334, 336, 337, 352, 356, 368, 373, 377, 379, 387, 401, 404, 483, 488, 501, 501], "q = (0, 0, 1/2)": [16, 26, 27, 29, 37, 40, 70, 71, 72, 73, 85, 86, 101, 103, 109, 110, 137, 137, 145, 148, 155, 157, 213, 214, 214, 215, 225, 226, 231, 233, 235, 236, 244, 249, 255, 257, 262, 262, 263, 264, 268, 268, 273, 278, 282, 284, 297, 298, 302, 302, 305, 306, 319, 323, 332, 332, 335, 336, 341, 343, 363, 364, 373, 373, 384, 384, 403, 403, 484, 487, 500, 500], "q = (1, 0, 1/2)": [21, 26, 32, 32, 43, 45, 69, 70, 74, 74, 85, 87, 100, 100, 108, 111, 134, 136, 143, 143, 159, 163, 213, 213, 214, 215, 227, 228, 230, 230, 234, 236, 246, 248, 255, 256, 261, 261, 264, 264, 267, 268, 273, 275, 279, 280, 297, 297, 304, 304, 305, 305, 323, 325, 328, 330, 334, 336, 343, 343, 362, 364, 373, 373, 384, 385, 403, 403, 483, 487, 501, 501], "q = (1/2, 1/2, 1/2)": [106, 107, 109, 111, 114, 114, 115, 116, 120, 123, 130, 130, 131, 131, 137, 137, 143, 143, 153, 153, 172, 172, 210, 210, 242, 250, 252, 253, 255, 256, 262, 262, 271, 272, 273, 274, 290, 291, 294, 295, 297, 298, 300, 300, 300, 300, 315, 316, 318, 318, 322, 322, 324, 325, 327, 327, 349, 350, 356, 356, 365, 365, 366, 367, 371, 372, 384, 384, 465, 469, 483, 484], "q = (1/2, 1/2, 0)": [107, 107, 108, 110, 114, 114, 116, 116, 122, 122, 128, 130, 132, 133, 136, 136, 143, 144, 152, 152, 172, 172, 210, 210, 242, 249, 253, 253, 255, 256, 262, 263, 270, 271, 272, 276, 290, 291, 294, 296, 297, 298, 299, 299, 300, 301, 313, 313, 319, 320, 322, 323, 325, 325, 327, 327, 348, 349, 356, 356, 364, 365, 367, 367, 371, 371, 384, 385, 465, 469, 484, 484]}, "dispersion_cm-1": {"(ζ, 0, 0)": {"ζ = 0": [0, 0, 0, 48, 48, 51, 56, 58, 79, 80, 83, 87, 102, 102, 108, 123, 124, 143, 144, 148, 149, 163, 212, 213, 214, 215, 224, 226, 231, 232, 235, 235, 243, 250, 255, 256, 259, 261, 264, 268, 268, 272, 272, 277, 278, 283, 292, 295, 300, 302, 307, 311, 319, 323, 330, 332, 333, 336, 338, 350, 353, 369, 372, 376, 379, 387, 401, 404, 483, 487, 500, 501], "ζ = 1/2*": [9, 13, 23, 47, 48, 52, 54, 57, 79, 80, 82, 87, 100, 103, 106, 123, 123, 141, 142, 145, 154, 164, 212, 214, 214, 215, 225, 227, 230, 232, 235, 236, 244, 249, 254, 255, 260, 261, 264, 268, 268, 273, 274, 277, 280, 282, 291, 296, 300, 302, 307, 312, 321, 324, 330, 332, 333, 336, 337, 351, 354, 368, 373, 376, 379, 387, 401, 404, 483, 487, 500, 501], "ζ = 1": [13, 19, 35, 46, 49, 52, 53, 56, 80, 81, 82, 88, 100, 101, 105, 122, 122, 140, 141, 145, 156, 164, 212, 214, 214, 215, 227, 228, 229, 230, 234, 236, 246, 246, 253, 255, 260, 261, 264, 268, 269, 274, 276, 277, 279, 283, 288, 296, 300, 302, 307, 313, 323, 325, 328, 332, 334, 336, 337, 352, 356, 368, 373, 377, 379, 387, 401, 404, 483, 488, 501, 501]}, "(0, ζ, 0)": {"ζ = 0": [0, 0, 0, 48, 48, 51, 56, 58, 79, 80, 83, 87, 102, 102, 108, 123, 124, 143, 144, 148, 149, 163, 212, 213, 214, 215, 224, 226, 231, 232, 235, 235, 243, 250, 255, 256, 259, 261, 264, 268, 268, 272, 272, 277, 278, 283, 292, 295, 300, 302, 307, 311, 319, 323, 330, 332, 333, 336, 338, 350, 353, 369, 372, 376, 379, 387, 401, 404, 483, 487, 500, 501], "ζ = 1/2*": [107, 107, 108, 110, 114, 115, 115, 116, 122, 122, 128, 130, 132, 132, 136, 136, 143, 144, 152, 152, 172, 172, 210, 210, 242, 250, 252, 253, 255, 255, 262, 262, 270, 270, 274, 275, 291, 291, 294, 296, 297, 298, 299, 299, 301, 301, 313, 313, 320, 320, 322, 322, 325, 325, 327, 327, 348, 348, 356, 356, 364, 365, 367, 367, 371, 371, 384, 385, 465, 469, 483, 484], "ζ = 1": [13, 19, 35, 46, 49, 52, 53, 56, 80, 81, 82, 88, 100, 101, 105, 122, 122, 140, 141, 145, 156, 164, 212, 214, 214, 215, 227, 228, 229, 230, 234, 236, 246, 246, 253, 255, 260, 261, 264, 268, 269, 274, 276, 277, 279, 283, 288, 296, 300, 302, 307, 313, 323, 325, 328, 332, 334, 336, 337, 352, 356, 368, 373, 377, 379, 387, 401, 404, 483, 488, 501, 501]}, "(0, 0, ζ)": {"ζ = 0": [0, 0, 0, 48, 48, 51, 56, 58, 79, 80, 83, 87, 102, 102, 108, 123, 124, 143, 144, 148, 149, 163, 212, 213, 214, 215, 224, 226, 231, 232, 235, 235, 243, 250, 255, 256, 259, 261, 264, 268, 268, 272, 272, 277, 278, 283, 292, 295, 300, 302, 307, 311, 319, 323, 330, 332, 333, 336, 338, 350, 353, 369, 372, 376, 379, 387, 401, 404, 483, 487, 500, 501], "ζ = 1/4*": [10, 14, 17, 37, 41, 50, 63, 64, 76, 78, 84, 86, 100, 104, 107, 116, 131, 141, 144, 148, 151, 161, 213, 213, 214, 215, 225, 226, 231, 232, 235, 236, 243, 249, 255, 258, 258, 262, 264, 267, 268, 268, 273, 278, 281, 283, 295, 296, 299, 303, 306, 309, 319, 323, 331, 332, 333, 337, 338, 347, 358, 368, 372, 375, 381, 386, 402, 404, 484, 487, 500, 500], "ζ = 1/2": [16, 26, 27, 29, 37, 40, 70, 71, 72, 73, 85, 86, 101, 103, 109, 110, 137, 137, 145, 148, 155, 157, 213, 214, 214, 215, 225, 226, 231, 233, 235, 236, 244, 249, 255, 257, 262, 262, 263, 264, 268, 268, 273, 278, 282, 284, 297, 298, 302, 302, 305, 306, 319, 323, 332, 332, 335, 336, 341, 343, 363, 364, 373, 373, 384, 384, 403, 403, 484, 487, 500, 500]}}, "density_of_states": {"bin_width_cm-1": 40, "percent_of_modes": [1, 4, 13, 12, 1, 6, 20, 16, 13, 9, 1, 2, 4]}, "mean_frequency_cm-1": 253, "mean_frequency_by_element_cm-1": {"Ta": 147, "S": 288}, "debye_temperature_of_the_mean_frequency_K": 485, "widest_gap_cm-1": 61, "branch_groups": [{"branches": 22, "range_cm-1": [0, 172], "kinetic_energy_percent": {"Ta": 66, "S": 34}}, {"branches": 46, "range_cm-1": [210, 404], "kinetic_energy_percent": {"S": 93}}, {"branches": 4, "range_cm-1": [465, 501], "kinetic_energy_percent": {"S": 98}}], "zero_point_energy_meV_per_atom": 47.0, "vibrational_free_energy_meV_per_atom": {"50 K": 47, "100 K": 44, "200 K": 32, "298 K": 11, "600 K": -95, "1000 K": -294}, "vibrational_entropy_J_per_K_mol_atoms": {"50 K": 2.0, "100 K": 6.7, "200 K": 16.9, "298 K": 25.0, "600 K": 41.2, "1000 K": 53.6}, "isochoric_heat_capacity_J_per_K_mol_atoms": {"50 K": 3.9, "100 K": 10.5, "200 K": 18.7, "298 K": 21.7, "600 K": 24.1, "1000 K": 24.6}, "isochoric_specific_heat_at_298_K_J_per_g_K": 0.313, "mean_on_site_force_constant_N_per_m": {"Ta": 307, "S": 174}, "rms_displacement_along_one_axis_at_298_K_Å": {"Ta": 0.076, "S": 0.089}, "rms_displacement_along_one_axis_at_0_K_Å": {"Ta": 0.03, "S": 0.048}, "rms_displacement_by_axis_at_298_K_Å": {"Ta": {"a": 0.082, "b": 0.068, "c": 0.075}, "S": {"a": 0.094, "b": 0.081, "c": 0.09}}}, "ground_state": {"method": "r²SCAN+rVV10", "program": "dft", "energy_above_hull_meV_per_atom": 0, "magnetic_order": "none"}, "notes_on_the_results": {"notes": ["The zone's boundary is listed only where a wave doubles the cell. The softest mode there has 65% of its kinetic energy on Ta and 35% on S, and moves the atoms mostly along b.", "The displacements are rough, since they rest on long waves that slide layers, chains or molecules past one another."]}, "run_times": {"this_property": ["r²SCAN+rVV10 single point, 244 runs: from 15 s (24 atoms, 96 k-points) to 2.5 min (48 atoms, 128 k-points) on 16 vCPUs (AMD EPYC), summing to 4.2 h.", "phonopy, phonon spectrum and thermal properties from given force constants (24 atoms): 2 s on 4 vCPUs (AMD EPYC).", "phonopy, phonon density of states from given force constants (24 atoms): 1 s on 4 vCPUs (AMD EPYC).", "phonopy, phonon dispersion from given force constants (24 atoms): 1 s on 4 vCPUs (AMD EPYC).", "Together these used 66 vCPU-hours."]}}